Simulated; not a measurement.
{"series": "Core levels after a step on bare Al(111): MoO₂Cl₂ dissociates at its bond to L", "what_changes": "which ligand L reacts", "about": "These values are gathered from the members' own records, and the series may have further members that aren't given here. A pair of members is compared in the methods that have both. The methods disagree on it if two put it in opposite orders, each by more than any stated margin, and it's otherwise too close to tell if one is within that margin. Signs are counted likewise. A percentage is null where the mean size is within the margin. Agreement between methods doesn't show that they're right.", "quantities": [{"quantity": "Mo 3d5/2 binding energy from the Fermi level, in eV", "methods_and_checks": ["Plane-wave PAW DFT in VASP 6.6.1, as the difference of total energies with and without a core hole, corrected on a surface for the hole's periodic images. Each functional takes the same structure, which r²SCAN+rVV10 in our DFT code relaxed, mostly from a learned potential's proposal. Each element's binding energies are tied to one measured line, so the functionals' agreement on their size shows little, and it's their changes between members that test them. The runs have a frozen core, and on our test molecules r²SCAN's 2p shifts of Al, Si, P and S were on average 6 to 7% larger than all-electron PySCF's, by up to 0.6 eV, and some metals' were off by as large a share or more. A small shift whose initial- and final-state parts nearly cancel can be off by a larger one. A member with unlike atoms of an element gives the sort that its note names. Unless the quantity names an element, that atom can be of another element from one member to the next, as the one that binds comes first. Outside metals each face has its own zero, its vacuum level, so a change of binding energy between faces includes that of their potentials, and spectra wouldn't show it as it stands. Members can differ in their site and coverage, and their own records have the known errors."], "members": [{"member": "Cl", "note": "3d5/2 of Mo in ClMoO2, bonded to 2 O and Cl, and to Al of the surface; its own record has a doubt; its sort is unchecked against measurements", "r²SCAN": 228.84, "RPBE": 228.75, "PBEsol": 228.73}, {"member": "O", "note": "3d5/2 of Mo in Cl2MoO, bonded to O and 2 Cl, and to 3 Al of the surface; its own record has a doubt; its sort is unchecked against measurements", "r²SCAN": 228.37, "RPBE": 228.22, "PBEsol": 228.18}], "agreement": {"margin": 0.1, "all methods": {"on_each_member's_sign": {"agree": 2, "disagree": 0}, "on_each_pair's_order": {"agree": 1, "disagree": 0}}, "RPBE against r²SCAN": {"on_each_member's_sign": {"agree": 2, "disagree": 0}, "on_each_pair's_order": {"agree": 1, "disagree": 0}, "mean_difference": -0.12, "mean_absolute_difference_as_percent_of_the_mean_size": 0.1, "mean_absolute_difference_in_changes_between_members_as_percent_of_their_mean_size": 12.8}, "PBEsol against r²SCAN": {"on_each_member's_sign": {"agree": 2, "disagree": 0}, "on_each_pair's_order": {"agree": 1, "disagree": 0}, "mean_difference": -0.15, "mean_absolute_difference_as_percent_of_the_mean_size": 0.1, "mean_absolute_difference_in_changes_between_members_as_percent_of_their_mean_size": 17.0}}}, {"quantity": "Cl 2p3/2 binding energy from the Fermi level, in eV", "methods_and_checks": ["Plane-wave PAW DFT in VASP 6.6.1, as the difference of total energies with and without a core hole, corrected on a surface for the hole's periodic images. Each functional takes the same structure, which r²SCAN+rVV10 in our DFT code relaxed, mostly from a learned potential's proposal. Each element's binding energies are tied to one measured line, so the functionals' agreement on their size shows little, and it's their changes between members that test them. The runs have a frozen core, and on our test molecules r²SCAN's 2p shifts of Al, Si, P and S were on average 6 to 7% larger than all-electron PySCF's, by up to 0.6 eV, and some metals' were off by as large a share or more. A small shift whose initial- and final-state parts nearly cancel can be off by a larger one. A member with unlike atoms of an element gives the sort that its note names. Unless the quantity names an element, that atom can be of another element from one member to the next, as the one that binds comes first. Outside metals each face has its own zero, its vacuum level, so a change of binding energy between faces includes that of their potentials, and spectra wouldn't show it as it stands. Members can differ in their site and coverage, and their own records have the known errors."], "members": [{"member": "Cl", "note": "2p3/2 of Cl, bonded to Al of the surface; its own record has a doubt; its sort is unchecked against measurements", "r²SCAN": 198.17, "RPBE": 198.21, "PBEsol": 198.27}, {"member": "O", "note": "2p3/2 of Cl in Cl2MoO, bonded to Mo, and to Al of the surface; its own record has a doubt; its sort is unchecked against measurements", "r²SCAN": 198.85, "RPBE": 198.83, "PBEsol": 198.86}], "agreement": {"margin": 0.1, "all methods": {"on_each_member's_sign": {"agree": 2, "disagree": 0}, "on_each_pair's_order": {"agree": 1, "disagree": 0}}, "RPBE against r²SCAN": {"on_each_member's_sign": {"agree": 2, "disagree": 0}, "on_each_pair's_order": {"agree": 1, "disagree": 0}, "mean_difference": 0.01, "mean_absolute_difference_as_percent_of_the_mean_size": 0.0, "mean_absolute_difference_in_changes_between_members_as_percent_of_their_mean_size": 8.8}, "PBEsol against r²SCAN": {"on_each_member's_sign": {"agree": 2, "disagree": 0}, "on_each_pair's_order": {"agree": 1, "disagree": 0}, "mean_difference": 0.055, "mean_absolute_difference_as_percent_of_the_mean_size": 0.0, "mean_absolute_difference_in_changes_between_members_as_percent_of_their_mean_size": 13.2}}}, {"quantity": "O 1s binding energy from the Fermi level, in eV", "methods_and_checks": ["Plane-wave PAW DFT in VASP 6.6.1, as the difference of total energies with and without a core hole, corrected on a surface for the hole's periodic images. Each functional takes the same structure, which r²SCAN+rVV10 in our DFT code relaxed, mostly from a learned potential's proposal. Each element's binding energies are tied to one measured line, so the functionals' agreement on their size shows little, and it's their changes between members that test them. The runs have a frozen core, and on our test molecules r²SCAN's 2p shifts of Al, Si, P and S were on average 6 to 7% larger than all-electron PySCF's, by up to 0.6 eV, and some metals' were off by as large a share or more. A small shift whose initial- and final-state parts nearly cancel can be off by a larger one. A member with unlike atoms of an element gives the sort that its note names. Unless the quantity names an element, that atom can be of another element from one member to the next, as the one that binds comes first. Outside metals each face has its own zero, its vacuum level, so a change of binding energy between faces includes that of their potentials, and spectra wouldn't show it as it stands. Members can differ in their site and coverage, and their own records have the known errors."], "members": [{"member": "Cl", "note": "1s of O in ClMoO2, bonded to Mo, and to Al of the surface; its own record has a doubt; its sort is unchecked against measurements", "r²SCAN": 529.73, "RPBE": 529.78, "PBEsol": 529.98}, {"member": "O", "note": "1s of O, bonded to 3 Al of the surface; its own record has a doubt; its sort is unchecked against measurements", "r²SCAN": 531.03, "RPBE": 530.95, "PBEsol": 531.16}], "agreement": {"margin": 0.1, "all methods": {"on_each_member's_sign": {"agree": 2, "disagree": 0}, "on_each_pair's_order": {"agree": 1, "disagree": 0}}, "RPBE against r²SCAN": {"on_each_member's_sign": {"agree": 2, "disagree": 0}, "on_each_pair's_order": {"agree": 1, "disagree": 0}, "mean_difference": -0.015, "mean_absolute_difference_as_percent_of_the_mean_size": 0.0, "mean_absolute_difference_in_changes_between_members_as_percent_of_their_mean_size": 10.0}, "PBEsol against r²SCAN": {"on_each_member's_sign": {"agree": 2, "disagree": 0}, "on_each_pair's_order": {"agree": 1, "disagree": 0}, "mean_difference": 0.19, "mean_absolute_difference_as_percent_of_the_mean_size": 0.0, "mean_absolute_difference_in_changes_between_members_as_percent_of_their_mean_size": 9.2}}}, {"quantity": "shift from the substrate's own line, of a surface atom that the species has changed, in eV", "methods_and_checks": ["Plane-wave PAW DFT in VASP 6.6.1, as the difference of total energies with and without a core hole, corrected on a surface for the hole's periodic images. Each functional takes the same structure, which r²SCAN+rVV10 in our DFT code relaxed, mostly from a learned potential's proposal. Each element's binding energies are tied to one measured line, so the functionals' agreement on their size shows little, and it's their changes between members that test them. The runs have a frozen core, and on our test molecules r²SCAN's 2p shifts of Al, Si, P and S were on average 6 to 7% larger than all-electron PySCF's, by up to 0.6 eV, and some metals' were off by as large a share or more. A small shift whose initial- and final-state parts nearly cancel can be off by a larger one. A member with unlike atoms of an element gives the sort that its note names. Unless the quantity names an element, that atom can be of another element from one member to the next, as the one that binds comes first. Outside metals each face has its own zero, its vacuum level, so a change of binding energy between faces includes that of their potentials, and spectra wouldn't show it as it stands. Members can differ in their site and coverage, and their own records have the known errors."], "members": [{"member": "Cl", "note": "2p3/2 of surface Al bonded to 8 Al, and to O of the species; its own record has a doubt; its sort is unchecked against measurements", "r²SCAN": 0.24, "RPBE": 0.26, "PBEsol": 0.24}, {"member": "O", "note": "2p3/2 of surface Al bonded to 3 Al, and to 2 O of the species; its own record has a doubt; its sort is unchecked against measurements", "r²SCAN": 0.9, "RPBE": 0.89, "PBEsol": 0.86}], "agreement": {"margin": 0.1, "all methods": {"on_each_member's_sign": {"agree": 2, "disagree": 0}, "on_each_pair's_order": {"agree": 1, "disagree": 0}}, "RPBE against r²SCAN": {"on_each_member's_sign": {"agree": 2, "disagree": 0}, "on_each_pair's_order": {"agree": 1, "disagree": 0}, "mean_difference": 0.005, "mean_absolute_difference_as_percent_of_the_mean_size": 2.6, "mean_absolute_difference_in_changes_between_members_as_percent_of_their_mean_size": 4.5}, "PBEsol against r²SCAN": {"on_each_member's_sign": {"agree": 2, "disagree": 0}, "on_each_pair's_order": {"agree": 1, "disagree": 0}, "mean_difference": -0.02, "mean_absolute_difference_as_percent_of_the_mean_size": 3.5, "mean_absolute_difference_in_changes_between_members_as_percent_of_their_mean_size": 6.1}}}]}